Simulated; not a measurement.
{"subject": "2H-MoTe₂ with W on 4.17% of the Mo sites (5.4×10²⁰ cm⁻³)", "series": ["Dopants on 4.17% of the Mo sites of 2H-MoTe₂ (5.4×10²⁰ cm⁻³)", "W on Mo in 2H-MoTe₂"], "host": {"name": "2H-MoTe₂", "space_group": "P6_3/mmc", "conventional_vectors_ang": {"a": [3.542, 0.0, 0.0], "b": [-1.771, 3.068, 0.0], "c": [0.0, 0.0, 14.181]}, "about": "Its lattice was relaxed beforehand in our DFT code, with r²SCAN+rVV10. It's the bulk layered crystal, and not a monolayer. Where the cell has several layers, only one holds a dopant.", "conduction_edge_at": "0.58 of the way from Γ to K", "valence_edge_at": "Γ"}, "cell": {"about": "One neutral dopant in a periodic cell with the undoped lattice, so the dopants form an ordered array, all of them substitutional, with no pairs, clusters or compensating defects. It doesn't show whether so much can be dissolved, or how much of it would be active in a real sample. In particular, one neutral dopant can't form a negative DX centre by taking another's electron.", "formula": "Mo23Te48W", "nearest_dopants_apart_ang": 12.3, "vectors_ang": [[0.0, 12.271, 0.0], [-10.627, 6.135, 0.0], [0.0, 0.0, 14.181]]}, "structure": {"method": "r²SCAN+rVV10 in VASP 6.6.1 (our patched build), on a k-mesh of 3×3×3, through Γ, with our own optimiser. PBEsol first relaxed 6 starts with no symmetry in a cell of 72 atoms: the dopant on its site, with its neighbours moved out or in, with a bond broken in either of two ways, and shaken. r²SCAN+rVV10 then relaxed the lowest few there, each with the symmetry that it nearly had, and the best once more with no symmetry and a bond stretched. A form with less symmetry is taken only if it's lower by about 0.03 eV. In r²SCAN+rVV10, a dopant whose valence differs from the replaced atom's began with a moment, and unless one is given lost it, or was lower without it. A hybrid's own relaxation, which wasn't run, might trap a carrier that this leaves free.", "site": "Mo site, beside 6 Te", "point_group": "-6m2", "keeps_the_site's_symmetry": true, "dopant's_move_ang": 0.0, "bonds_ang": ["Te 2.723", "Te 2.723", "Te 2.723", "Te 2.723", "Te 2.723", "Te 2.723"], "the_replaced_atom's_bonds_ang": ["Te 2.722", "Te 2.722", "Te 2.722", "Te 2.722", "Te 2.722", "Te 2.722"], "atoms_near_the_dopant_ang": ["W 0.000 0.000 0.000", "Te 0.000 2.047 1.796", "Te 0.000 2.047 -1.795", "Te -1.773 -1.024 1.796", "Te -1.773 -1.024 -1.795", "Te 1.773 -1.024 1.796", "Te 1.773 -1.024 -1.795", "Mo -1.776 3.069 0.000", "Mo 3.546 0.004 0.000", "Mo 1.776 3.069 0.000", "Mo -1.770 -3.073 0.000", "Mo -3.546 0.004 0.000", "Mo 1.770 -3.073 0.000"]}, "lattice_strain": {"method": "r²SCAN+rVV10 in VASP 6.6.1 (our patched build): the doped cell's stress, less the undoped cell's and corrected for the plane waves' cutoff and the forces left on its atoms, over the host's stiffness. This is the strain that would free the cell, to first order, averaged over the dopant's orientations. It includes the free carriers' own effect. The bands below are at the undoped lattice, and the gap's further change is the undoped host's under this strain, in r²SCAN+rVV10.", "known_error": "Against measured lattices, for 17 dopants in Si, Ge, diamond, GaAs, GaSb and two oxides, the median error in the strain over the dopants' density was 0.25 Å³, or 9%, with every sign right, which passed our check. In those oxides, Nb's in SrTiO₃ was 1% too large, and Sn's in In₂O₃ 37% too small. It has no layered host.", "mean_linear_strain_percent": 0.0, "by_axis_percent": {"across c": 0.001, "along c": -0.002}, "linear_strain_over_the_dopants'_density_ang3": 0.0, "gap's_further_change_eV": 0.0}, "bands": {"method": "Each method is a self-consistent run in VASP 6.6.1 (our patched build) on the structure above, with a Gaussian smearing of 0.08 eV and no spin–orbit coupling. Our own script unfolds its orbitals by projecting them on the host's Bloch states. A doped cell's band edge is where most of the weight of the host's edge state has gone, so the dopant's own states may lie in the gap beyond it. Where the dopant splits degenerate states, an edge or valley is the mean of those that fold onto one k-point of the cell. Changes are from the same cell with no dopant, and an edge's own shift is against the mean potential at the cores of the host's atoms beyond the dopant's neighbours. A share on an atom is that of the weight within all the atoms' spheres. Carriers count as free where over half of their orbital (or 35%, if that gives a whole number of them) lies on the host's few states nearest the edge, or nearly all on its nearest dozen, and the edge itself holds some. Two filled orbitals that share one such state evenly count as one. The plane waves reach 330 eV, with the PAW files Mo_sv, Te_GW and W_sv. The array folds host states near the conduction edge onto each other, and the dopant's self-consistent potential mixes them. The scattering potential is the root-mean-square matrix element between those that first become nearly level, about 0.02 eV from the edge and 0.59 Å⁻¹ apart, times the cell's volume. Where a second band is nearly level at the same wavevector, the mean includes the element with it too, which may be zero by symmetry. In the Born approximation the rate of scattering between them goes as its square. It isn't a mobility, and says nothing of scattering between other states. It's left out where the dopant mixes them strongly with further levels.", "known_error": "For 11 isovalent dopants in tetrahedral hosts and In₂O₃, HSE06's change of gap, with the lattice free, always had the measured sign, and a median error of 0.02 eV, or 18% (15 to 34% in the meta-GGAs). It missed our check on the differences between one host's dopants. In our tests on F in ZnO and Al in Si, a cutoff of 620 eV with finer grids moved the meta-GGAs' change of gap, Fermi level and mass by at most 1%. For Al in 54 atoms of Si, a finer k-mesh moved HSE06's by 3%, 1% and under 1%. The array's shape matters. For 147 dopants in two shapes of cell, scaled to one concentration, r²SCAN's change of gap differed by a median of 0.012 eV (28% of it), and for one in ten by over 0.04 eV, or more than its own size.", "HSE06, a screened hybrid": {"k_mesh": "2×2×2, shifted off Γ", "spin": "It was run without spin.", "outcome": "It gives no free carriers.", "undoped_gap_eV": 1.18, "gap_change_eV": 0.004, "conduction_edge": {"shift_eV": 0.004, "weight_kept_percent": 100, "on_the_dopant_percent": 1.8}, "valence_edge": {"shift_eV": -0.001, "weight_kept_percent": 100, "on_the_dopant_percent": 2.2}, "gap_between_the_cell's_filled_and_empty_bands_at_the_k_points_run_eV": 1.184, "next_valleys": [{"band": "conduction", "at": "K", "from_the_edge_when_undoped_eV": 0.176, "change_eV": -0.001}, {"band": "valence", "at": "K", "from_the_edge_when_undoped_eV": 0.052, "change_eV": -0.006}], "conduction_band_at_the_level_that_one_electron_for_each_dopant_would_reach": {"slope_over_the_undoped_band's": 1.0, "at_each_pair_of_k_points": [1.0, 1.0], "with_only_the_seven_nearest_put_down_to_the_array": 1.0, "with_the_array's_own_slowing": 1.0, "weight_kept_percent": 99, "on_the_dopant_percent": 1.8, "mostly_in_its_shell": "d", "on_the_replaced_atom_when_undoped_percent": 3.1}, "scattering_potential_for_electrons_eV_ang3": 5.0}, "r²SCAN, a meta-GGA": {"k_mesh": "5×5×5, through Γ", "spin": "It was run without spin.", "outcome": "It gives no free carriers.", "undoped_gap_eV": 0.878, "gap_change_eV": 0.005, "conduction_edge": {"shift_eV": 0.004, "weight_kept_percent": 99, "on_the_dopant_percent": 1.7}, "valence_edge": {"shift_eV": -0.001, "weight_kept_percent": 100, "on_the_dopant_percent": 2.2}, "gap_between_the_cell's_filled_and_empty_bands_at_the_k_points_run_eV": 0.883, "next_valleys": [{"band": "conduction", "at": "K", "from_the_edge_when_undoped_eV": 0.139, "change_eV": 0.0}, {"band": "valence", "at": "K", "from_the_edge_when_undoped_eV": 0.071, "change_eV": -0.005}], "conduction_band_at_the_level_that_one_electron_for_each_dopant_would_reach": {"slope_over_the_undoped_band's": 1.0, "at_each_pair_of_k_points": [1.0, 1.0], "with_only_the_seven_nearest_put_down_to_the_array": 1.0, "with_the_array's_own_slowing": 1.0, "weight_kept_percent": 99, "on_the_dopant_percent": 1.7, "mostly_in_its_shell": "d", "on_the_replaced_atom_when_undoped_percent": 3.1}, "scattering_potential_for_electrons_eV_ang3": 4.0}, "TASK, a meta-GGA made for band gaps": {"k_mesh": "5×5×5, through Γ", "spin": "It was run without spin.", "outcome": "It gives no free carriers.", "undoped_gap_eV": 1.085, "gap_change_eV": 0.004, "conduction_edge": {"shift_eV": 0.003, "weight_kept_percent": 98, "on_the_dopant_percent": 1.6}, "valence_edge": {"shift_eV": -0.001, "weight_kept_percent": 100, "on_the_dopant_percent": 2.3}, "gap_between_the_cell's_filled_and_empty_bands_at_the_k_points_run_eV": 1.089, "next_valleys": [{"band": "conduction", "at": "K", "from_the_edge_when_undoped_eV": 0.027, "change_eV": 0.002}, {"band": "valence", "at": "K", "from_the_edge_when_undoped_eV": 0.038, "change_eV": -0.006}], "scattering_potential_for_electrons_eV_ang3": 3.0}, "LAK, a meta-GGA made for gaps and bonding": {"k_mesh": "5×5×5, through Γ", "spin": "It was run without spin.", "outcome": "It gives no free carriers.", "undoped_gap_eV": 0.942, "gap_change_eV": 0.005, "conduction_edge": {"shift_eV": 0.004, "weight_kept_percent": 99, "on_the_dopant_percent": 1.7}, "valence_edge": {"shift_eV": -0.001, "weight_kept_percent": 100, "on_the_dopant_percent": 2.2}, "gap_between_the_cell's_filled_and_empty_bands_at_the_k_points_run_eV": 0.946, "next_valleys": [{"band": "conduction", "at": "K", "from_the_edge_when_undoped_eV": 0.172, "change_eV": 0.0}, {"band": "valence", "at": "K", "from_the_edge_when_undoped_eV": 0.025, "change_eV": -0.006}], "conduction_band_at_the_level_that_one_electron_for_each_dopant_would_reach": {"slope_over_the_undoped_band's": 1.0, "at_each_pair_of_k_points": [1.0, 1.0], "with_only_the_seven_nearest_put_down_to_the_array": 1.0, "with_the_array's_own_slowing": 1.0, "weight_kept_percent": 99, "on_the_dopant_percent": 1.7, "mostly_in_its_shell": "d", "on_the_replaced_atom_when_undoped_percent": 3.1}, "scattering_potential_for_electrons_eV_ang3": 4.0}, "agreement": "The methods agree on the number of free carriers. At the undoped lattice the gap changes by no more than 0.01 eV in HSE06, r²SCAN, TASK and LAK."}, "run_times": ["PBEsol relaxation of a doped cell in VASP, 6 runs (72 atoms): 775 to 2,779 s each on 8 vCPUs (AMD EPYC, Intel Xeon).", "r²SCAN+rVV10 relaxation of a doped cell in VASP, 2 runs (72 atoms): 793 to 3,117 s each on 32 vCPUs (AMD EPYC).", "r²SCAN+rVV10 stress of the doped cell in VASP (72 atoms): 3,001 s on 32 vCPUs (AMD EPYC).", "r²SCAN+rVV10 stress of the undoped cell in VASP (72 atoms): 1,830 s on 32 vCPUs (AMD EPYC).", "r²SCAN bands of the doped cell in VASP (72 atoms): 1,168 s on 32 vCPUs (AMD EPYC).", "r²SCAN bands of the undoped cell in VASP (72 atoms): 1,445 s on 32 vCPUs (Intel Xeon).", "TASK bands of the doped cell in VASP (72 atoms): 1,675 s on 32 vCPUs (Intel Xeon).", "TASK bands of the undoped cell in VASP (72 atoms): 1,427 s on 32 vCPUs (Intel Xeon).", "LAK bands of the doped cell in VASP (72 atoms): 1,583 s on 32 vCPUs (AMD EPYC).", "LAK bands of the undoped cell in VASP (72 atoms): 1,789 s on 32 vCPUs (AMD EPYC).", "HSE06 bands of the doped cell in VASP (72 atoms): 5,728 s on 32 vCPUs (Intel Xeon).", "HSE06 bands of the undoped cell in VASP (72 atoms): 11,011 s on 32 vCPUs (AMD EPYC)."]}